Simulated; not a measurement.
{"formula": "Ca2RhIr4B4", "space_group": "Fmmm", "property": "Bader charges", "method": {"name": "r²SCAN, with Bader's analysis of the density", "program": "our DFT code", "known_error": "In our tests on over 100 crystals, our DFT code's and VASP's mean charges of an element differed by 0.01 e in the median, and by about 0.3 e at most, in perchlorates, where our DFT code's match a calculation with all the electrons."}, "notes": ["Sites are numbered by element in the order of the structure's list, and are given only where an element's atoms differ by 0.05 e or more.", "A Bader charge is not an oxidation state: in a salt it's usually smaller, and in an alloy it also counts how the atoms share the space.", "Our own script averages the atoms' charges, and gives any maximum of the density on a bond between two like atoms of a non-metal or metalloid to those atoms.", "Electrons between the atoms, as in an electride, count as an atom's unless the density has a maximum there.", "The values leave out spin–orbit coupling."], "values": {"mean_charges_e": {"Ca": 1.43, "Rh": -0.5, "Ir": -0.63, "B": 0.04}, "charges_of_unlike_sites_e": {"Ir1": -0.51, "Ir2": -0.76}, "mean_basin_volumes_Å3": {"Ca": 12.6, "Rh": 18.2, "Ir": 18.9, "B": 8.3}}, "structure": {"cell": {"a": 5.51, "b": 9.783, "c": 11.275}, "sites": [["Ca", "8i", 0, 0, 0.3594], ["Rh", "4a", 0, 0, 0], ["Ir", "8e", 0.25, 0.25, 0], ["Ir", "8f", 0.25, 0.25, 0.25], ["B", "16m", 0, 0.1606, 0.1311]], "relaxed_in": "r²SCAN", "starting_structure": "a calculated one from the Open Quantum Materials Database"}, "ground_state": {"method": "r²SCAN", "program": "our DFT code", "energy_above_hull_meV_per_atom": 31, "magnetic_order": "none"}, "run_times": {"this_property": ["Our DFT code, r²SCAN single point with Bader charges (11 atoms, 675 k-points): 15 s on 16 vCPUs (AMD EPYC)."]}}